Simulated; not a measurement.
{"formula": "MnSc2Se2S2", "space_group": "Cm", "property": "band gap", "method": {"name": "HSE06, without phonons or spin–orbit coupling", "program": "dft", "known_error": "In our tests on eight chalcogenides of divalent manganese, HSE06 missed the measured gap by 0.3 eV on average, and was about 1 eV too narrow in the one oxide."}, "notes": ["Whether the gap is direct is judged in the zone of the magnetic cell, which is twice as large as the crystal's primitive cell and folds its bands.", "The remaining notes are on the crystal's structure and ground state.", "r²SCAN can choose the wrong magnetic order, or give one to a crystal that really has none."], "values": {"band_gap_eV": 1.77, "gap_type": "direct", "least_direct_gap_eV": 1.77}, "structure": {"cell": {"a": 13.877, "b": 3.757, "c": 6.545, "beta": 117.58}, "sites": [["Mn", "2a", 0, 0, 0], ["Sc", "2a", 0.262, 0, 0.3071], ["Sc", "2a", 0.7312, 0, 0.7543], ["Se", "2a", 0.1135, 0, 0.4644], ["Se", "2a", 0.369, 0, 0.053], ["S", "2a", 0.6335, 0, 0.0099], ["S", "2a", 0.867, 0, 0.5789]], "relaxed_in": "r²SCAN", "starting_structure": "a calculated one, made by putting other elements into a structure from the Materials Project or the Crystallography Open Database and relaxing it with the learned potential PET-OMat"}, "ground_state": {"method": "r²SCAN", "program": "dft", "energy_above_hull_meV_per_atom": 32, "band_gap_eV": 1.07, "magnetic_order": "antiferromagnetic"}, "run_times": {"this_property": ["HSE06 single point with band energies (14 atoms, 30 k-points, bands at 6 k-points, spin-polarised): 75 s on 16 vCPUs (AMD EPYC)."]}}